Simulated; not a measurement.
{"formula": "Mg2Au8Ge", "space_group": "Immm", "property": "relaxed structure and formation energy", "method": {"name": "r²SCAN", "program": "dft", "known_error": "On alloys and other crystals with few anions or none in our tests, it missed measured formation enthalpies by 0.05 eV per atom and volumes by 1.5% on average. Its competing phases and elements may have used any of our builds. Put on one zero, their energies agreed within 0.13 meV per atom in nine of ten, but about one magnetic run in fifty ended in another state."}, "notes": ["A learned potential took the relaxation's first steps, and DFT finished it. No distortion of lower symmetry was looked for, except any that an order of spins or orbitals brings, so the crystal may be unstable against one.", "The values with spin–orbit coupling rest on a further run, with no atom moved. All the others leave it out.", "The hull is built from a list of measured and predicted phases of these elements, in the same method. Most of those were relaxed by a learned potential and then loosely by DFT, which in a few left the potential's cell as it was.", "In our tests the cohesive energies of 22 transition metals missed by 0.4 eV per atom on average, and a compound carries its elements' errors in proportion.", "The states at the Fermi level are averaged over about 0.1 eV.", "A label such as Au1 counts that element's sites, in the structure's order.", "The formation energy is relative to hcp Mg, fcc Au and diamond Ge.", "Our list of phases has no other structure of this formula, so none was compared."], "values": {"formation_energy_eV_per_atom": -0.236, "energy_above_hull_meV_per_atom": 67, "cohesive_energy_eV_per_atom": 3.39, "band_gap_eV": 0.0, "states_at_fermi_level_per_eV_per_atom": 0.29, "unenhanced_sommerfeld_coefficient_mJ_per_K2_per_mol_of_atoms": 0.68, "density_g_per_cm3": 14.33, "volume_Å3_per_atom": 17.87, "magnetic_order": "none", "formation_energy_with_spin_orbit_eV_per_atom": -0.238, "band_gap_with_spin_orbit_eV": 0.0, "states_at_fermi_level_with_spin_orbit_per_eV_per_atom": 0.29, "dimensions_of_bonding": 3, "is_polar": false, "nearest_neighbours_Å": {"Au–Ge": 2.53, "Mg–Au": 2.79, "Au–Au": 2.82}, "neighbours": {"Mg": "12 Au at 2.79 to 3.10 Å [anticuboctahedron]", "Au1": "2 Ge at 2.83 Å, 8 Au at 2.93 to 3.28 Å and 2 Mg at 2.96 Å", "Au2": "8 Au (2 at 2.82, 4 at 2.93 and 2 at 3.04 Å) and 4 Mg (2 at 2.89 and 2 at 3.10 Å)", "Au3": "1 Ge at 2.53 Å, 3 Mg (2 at 2.79 and 1 at 2.94 Å) and 6 Au at 2.82 to 2.98 Å", "Ge": "8 Au (4 at 2.53 and 4 at 2.83 Å) [cube]"}, "lowest_mixture_of_other_formulas": [{"formula": "Mg2Au9", "space_group": "C2/m", "share_of_atoms": 0.571, "formation_energy_eV_per_atom": -0.304, "structure_is_by_analogy": true}, {"formula": "Mg3Au10", "space_group": "P6_3/m", "share_of_atoms": 0.338, "formation_energy_eV_per_atom": -0.382, "structure_is_by_analogy": true}, {"formula": "Ge", "share_of_atoms": 0.091}], "energy_above_that_mixture_meV_per_atom": 67}, "structure": {"cell": {"a": 4.61, "b": 6.207, "c": 13.74}, "sites": [["Mg", "4i", 0, 0, 0.1871], ["Au", "4g", 0, 0.2357, 0], ["Au", "4j", 0.5, 0, 0.3141], ["Au", "8l", 0, 0.2708, 0.3627], ["Ge", "2c", 0.5, 0.5, 0]], "relaxed_in": "r²SCAN", "before_relaxation": {"source": "a calculated one from the Alexandria database", "space_group": "Immm", "cell": {"a": 4.661, "b": 6.238, "c": 13.973}, "sites": [["Mg", "4i", 0, 0, 0.1876], ["Au", "4g", 0, 0.234, 0], ["Au", "4j", 0.5, 0, 0.3161], ["Au", "8l", 0, 0.2697, 0.3607], ["Ge", "2c", 0.5, 0.5, 0]]}}, "notes_on_the_results": {"notes": ["No lower state came from starting with parallel spins."]}, "run_times": {"relaxation_and_ground_state": ["The learned potential PET-MAD, first guess at the structure, which DFT may not use (11 atoms): 12 s on 4 vCPUs (AMD EPYC).", "r²SCAN single point, 5 runs (11 atoms): from 12 s (200 k-points, light settings) to 33 s (480 k-points) on 4 vCPUs (AMD EPYC), summing to 1.7 min.", "r²SCAN relaxation, 2 runs (11 atoms): 13 s (200 k-points, 6 steps) and 21 s (480 k-points, 5 steps) on 16 vCPUs (AMD EPYC).", "r²SCAN single point with band energies (11 atoms, 240 k-points, bands at 220 k-points): 16 s on 16 vCPUs (AMD EPYC).", "r²SCAN single point with density of states (11 atoms, 135 k-points, 1,080-point k-mesh for the density of states): 13 s on 16 vCPUs (AMD EPYC).", "r²SCAN+SOC single point with density of states (11 atoms, 135 k-points, 1,080-point k-mesh for the density of states): 46 s on 16 vCPUs (AMD EPYC).", "Together these used 37 vCPU-minutes."]}}